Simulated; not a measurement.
{"formula": "K3Mg2USe6", "space_group": "C2/m", "property": "altermagnetism and spin splitting", "method": {"name": "r²SCAN+rVV10", "program": "dft", "known_error": "Its classing of a given order agreed with a second analysis for all 137 antiferromagnets in our tests, so it is as sure as the calculated order and structure."}, "notes": ["These values belong to the calculated collinear order, which may well not be the real one, and another order would have others.", "The values leave out spin–orbit coupling.", "The remaining notes are on the crystal's structure and ground state.", "A partly filled 5f shell has several states in r²SCAN, and a calculation can end in one that is up to 0.1 eV per atom above the lowest, with another gap and another ranking of the magnetic orders.", "The moments on uranium are the spins alone, without the orbital moment, which opposes the spin and is usually as large or larger. The real moments on uranium, and their order, may be quite different, or they may vanish.", "r²SCAN puts the filled 5f levels of uranium too high and the empty ones too low, so the real gap may be much wider than r²SCAN's.", "With spin–orbit coupling a gap in r²SCAN+rVV10 is usually too narrow, so it needn't be nearer the real one than the gap without.", "r²SCAN+rVV10 can choose the wrong magnetic order, or give one to a crystal that really has none."], "caution": "The crystal's structure or ground state is in some doubt; see the notes after the results.", "values": {"is_altermagnet": false, "largest_spin_moment_within_a_sphere_μB": 1.35}, "structure": {"cell": {"a": 6.995, "b": 12.119, "c": 7.9, "beta": 107.14}, "sites": [["K", "2a", 0, 0, 0], ["K", "4g", 0, 0.3315, 0], ["Mg", "4h", 0, 0.1664, 0.5], ["U", "2d", 0, 0.5, 0.5], ["Se", "4i", 0.2353, 0, 0.7006], ["Se", "8j", 0.2326, 0.3341, 0.7]], "relaxed_in": "r²SCAN+rVV10", "starting_structure": "a calculated one from the Alexandria database"}, "ground_state": {"method": "r²SCAN+rVV10", "program": "dft", "energy_above_hull_meV_per_atom": 0, "magnetic_order": "antiferromagnetic"}, "notes_on_the_results": {"notes": ["In the calculated order, spins are opposed in 2/3 of the U–U pairs at 7.00 Å and in none at 7.90 Å. The real crystal's pattern can be another.", "It isn't an altermagnet, since a translation takes one spin's atoms to the other's, which makes the two spins' bands the same at every k-point. None of the orders that were searched is one.", "The remaining notes are on the crystal's structure and ground state.", "The ground state's band edges weren't searched for again with spin–orbit coupling, so its gap with that may be too wide."]}}